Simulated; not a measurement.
{"formula": "AuSi", "space_group": "C2/m", "property": "band gap", "method": {"name": "HSE06, without phonons or spin–orbit coupling, but for the values that name the coupling", "program": "dft", "known_error": "In our tests HSE06 closed several narrow gaps, of up to 0.3 eV, and an optical one of 0.75 eV. A zero can also be false where the real crystal has a lower symmetry."}, "caution": "The crystal's structure or ground state is in some doubt; see the notes after the results.", "values": {"band_gap_eV": 0.0, "band_gap_with_spin_orbit_eV": 0.0}, "structure": {"cell": {"a": 5.242, "b": 8.757, "c": 3.855, "beta": 120.46}, "sites": [["Au", "4g", 0, 0.2089, 0], ["Si", "4i", 0.3501, 0, 0.1482]], "relaxed_in": "r²SCAN", "starting_structure": "a calculated one from the Alexandria database"}, "ground_state": {"method": "r²SCAN", "program": "dft", "energy_above_hull_meV_per_atom": 27, "band_gap_eV": 0.0, "band_gap_with_spin_orbit_eV": 0.0, "magnetic_order": "none"}, "notes_on_the_results": {"notes": ["When HSE06 is made self-consistent with spin–orbit coupling, there is still no gap.", "The remaining notes are on the crystal's structure and ground state.", "Another structure of this formula, one from OQMD in space group Cmcm, lies 26 meV per atom below the crystal."]}, "run_times": {"this_property": ["HSE06 single point with band energies (4 atoms, 189 k-points, bands at 7 k-points): 19 s on 16 vCPUs (Intel Xeon).", "r²SCAN+SOC single point with band energies (4 atoms, 360 k-points, with a search for the band edges over many further k-points): 14 s on 16 vCPUs (Intel Xeon).", "HSE06+SOC single point with band energies (4 atoms, 189 k-points, bands at 3 k-points): 80 s on 16 vCPUs (Intel Xeon).", "Together these used 30 vCPU-minutes."]}}